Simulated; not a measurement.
{"formula": "BaMnSn2Br8", "space_group": "P-1", "property": "orbital make-up of the electronic states", "method": {"name": "r²SCAN+U+rVV10 (U = 1.7 eV on Mn), with Löwdin's projections of the states", "program": "our DFT code", "known_error": "In our tests on eleven compounds of Cr to Ni, VASP's U, which acts on other orbitals than our DFT code's, gave the d states 1 to 9 points more of the valence edge, in one made the lowest empty state another band's, and moved the d states' centre up by up to 0.4 eV and the anion's p down by up to 0.6 in the five where those were compared, while another choice of orbitals often changes a share by 10 to 60% of itself."}, "notes": ["Our DFT code projects the states on free atoms' orbitals, made orthogonal by Löwdin's method, and our own script averages over energy, so counts and shares are approximate.", "A shell's centre is the mean energy of the middle 80% of its filled states, over all its element's atoms, and its marks are the means around their 10% and 90% points. Its count includes its share of the bonds, so a formally empty shell has one too.", "Energies are from the valence-band top, and states are counted down to −12 eV, or −17 for Ba 5p, Sn 5s, Sn 5p and Br 4p. A shell may have gaps between its marks, so its centre is a mean and needn't be a level. Weight in a distant band can pull a mark far out, and the centre too.", "The U lowers the filled states of the shell that it acts on and raises the empty ones, so these figures depend on its size.", "The shares of the highest filled and the lowest empty state are means over any states that are degenerate with them. Those within 0.3 eV can differ, since a flatter band nearby can outweigh that state.", "The rest of the states lies in shells that aren't named, such as most elements' outer s, or in no orbital, as between the atoms. Most metals' empty p shells aren't projected on, so their neighbours' counts and shares take in part of that weight.", "The empty d shell of Ba is projected on for the shares, and not for the counts.", "The d shell of Ba is wide enough to take in part of the neighbours' states, so its weight in the filled states can be too high.", "These states are calculated without spin–orbit coupling, which would split Ba 5p, Br 4p and Sn 5p.", "The remaining notes are on the crystal's structure and ground state.", "In our tests on five chlorides and bromides, the gap in r²SCAN with a U was up to 1.5 eV too narrow.", "r²SCAN+U+rVV10 can choose the wrong magnetic order, or give one to a crystal that really has none."], "caution": "The crystal's structure or ground state is in some doubt; see the notes after the results.", "structure": {"cell": {"a": 6.291, "b": 7.438, "c": 8.304, "alpha": 89.19, "beta": 104.77, "gamma": 94.8}, "sites": [["Ba", "1a", 0, 0, 0], ["Mn", "1b", 0, 0, 0.5], ["Sn", "2i", 0.5094, 0.5931, 0.2762], ["Br", "2i", 0.2203, 0.2274, 0.3399], ["Br", "2i", 0.3596, 0.042, 0.771], ["Br", "2i", 0.1378, 0.7223, 0.3615], ["Br", "2i", 0.251, 0.6098, -0.0358]], "relaxed_in": "r²SCAN+U+rVV10 (U = 1.7 eV on Mn)", "starting_structure": "a calculated one from the Alexandria database"}, "values": {"filled_shells": {"Ba 5p": {"electrons_per_atom": 6.0, "centre_eV": -12.2, "lower_mark_eV": -12.5, "upper_mark_eV": -12.1}, "Mn 3d": {"electrons_per_atom": 5.2, "centre_eV": -3.4, "lower_mark_eV": -4.1, "upper_mark_eV": -1.3}, "Sn 5s": {"electrons_per_atom": 1.9, "centre_eV": -4.79, "lower_mark_eV": -7.3, "upper_mark_eV": -0.4}, "Sn 5p": {"electrons_per_atom": 1.5, "centre_eV": null, "lower_mark_eV": null, "upper_mark_eV": -0.8}, "Br 4p": {"electrons_per_atom": 5.5, "centre_eV": -1.94, "lower_mark_eV": -3.8, "upper_mark_eV": -0.6}}, "shares_within_0.3_eV_of_the_valence_band_top_percent": {"Br 4p": 70, "Sn 5s": 16, "Sn 5p": 6, "Mn 3d": 6, "Ba 5d": 1, "the rest": 1}, "shares_within_0.3_eV_of_the_conduction_band_bottom_percent": {"Sn 5p": 60, "Br 4p": 13, "Mn 3d": 10, "Ba 5d": 3, "Sn 5s": 1, "the rest": 13}, "shares_of_the_highest_filled_state_percent": {"Br 4p": 69, "Sn 5s": 14, "Mn 3d": 10, "Sn 5p": 5, "Ba 5d": 1, "the rest": 1}, "shares_of_the_lowest_empty_state_percent": {"Sn 5p": 61, "Mn 3d": 20, "Br 4p": 8, "Ba 5d": 1, "the rest": 10}}, "ground_state": {"method": "r²SCAN+U+rVV10", "program": "our DFT code", "energy_above_hull_meV_per_atom": 59, "magnetic_order": "antiferromagnetic"}, "notes_on_the_results": {"notes": ["Part of Sn 5p lies far down, among the s bands, which pull its lower mark down to −14.0 eV, and can pull its centre too, which comes out at −3.83 eV, so neither is given as a value.", "The highest energy at which Ba 5p holds most of the states is −12.04 eV, and the next band begins 5.45 eV above that.", "The remaining notes are on the crystal's structure and ground state.", "The crystal's relaxation moved far from the starting structure."]}, "run_times": {"this_property": ["Our DFT code, r²SCAN+U+rVV10 single point with density of states, 2 runs (24 atoms, 36 k-points, 225-point k-mesh for the density of states, spin-polarised): 5.5 to 7.9 min each on 16 vCPUs (Intel Xeon).", "Of these, the runs added for the analysis of the shells (methods run: r²SCAN+U+rVV10) used 2.1 vCPU-hours.", "Of these, the runs added for the analysis of the band edges (methods run: r²SCAN+U+rVV10) used 88 vCPU-minutes.", "A calculation may also rest on runs that weren't added for it."]}}